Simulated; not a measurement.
{"formula": "Ag14Mg2Te9", "space_group": "P-1", "property": "spin–orbit splittings at the band edges", "method": {"name": "r²SCAN with spin–orbit coupling", "program": "dft", "known_error": "In our tests on 11 semiconductors with no atom heavier than tellurium, r²SCAN's split-off energies were typically 5% under the measured ones (in Carrier and Wei, arXiv:cond-mat/0403409), while its gaps are usually too narrow, and its spin splittings have had only one test against measurement (Sakano et al., arXiv:1205.3005)."}, "notes": ["The bands, and so the gap, were made self-consistent with spin–orbit coupling, with no atom moved.", "The crystal has an inversion, which with time reversal keeps every level twofold, so no band's spins are split.", "The remaining notes are on the crystal's structure and ground state.", "The ground state's band edges weren't searched for again with spin–orbit coupling, so its gap with that may be too wide. The ground state's two gaps alone don't show whether spin–orbit coupling has inverted the bands.", "r²SCAN+rVV10 puts Cu's and Ag's filled d levels too high, so such a compound's gap is typically 0.6 to 1.1 eV too narrow, and can close.", "With spin–orbit coupling a gap in r²SCAN+rVV10 is usually too narrow, unless the bands are inverted, so it needn't be nearer the real one than the gap without."], "caution": "Some of these results are doubtful; see the notes after them.", "structure": {"cell": {"a": 7.959, "b": 8.086, "c": 11.23, "alpha": 89.65, "beta": 89.21, "gamma": 61.43}, "sites": [["Ag", "2i", 0.0169, 0.2766, 0.3841], ["Ag", "2i", 0.0505, 0.6649, 0.1112], ["Ag", "2i", 0.0839, 0.9419, 0.2576], ["Ag", "2i", 0.2272, 0.0153, 0.5729], ["Ag", "2i", 0.3468, 0.988, 0.0849], ["Ag", "2i", 0.3544, 0.6693, 0.9508], ["Ag", "2i", 0.3961, 0.6698, 0.4312], ["Mg", "2i", 0.2867, 0.3515, 0.7401], ["Te", "1a", 0, 0, 0], ["Te", "2i", 0.054, 0.6236, 0.3571], ["Te", "2i", 0.2999, 0.3351, 0.9889], ["Te", "2i", 0.3353, 0.6706, 0.6913], ["Te", "2i", 0.3991, 0.9958, 0.3348]], "relaxed_in": "r²SCAN+rVV10", "starting_structure": "a calculated one from the Alexandria database"}, "values": {"r²SCAN_gap_without_the_coupling_eV": 0.29, "r²SCAN_gap_with_the_coupling_eV": 0.12, "valence_top_at": "Γ", "conduction_bottom_at": "Γ", "valence_spin_splitting_meV": 0, "valence_spin_splitting_coefficient_α_eV_Å": 0, "conduction_spin_splitting_meV": 0, "conduction_spin_splitting_coefficient_α_eV_Å": 0}, "ground_state": {"method": "r²SCAN+rVV10", "program": "dft", "energy_above_hull_meV_per_atom": 56, "magnetic_order": "none"}, "notes_on_the_results": {"notes": ["In so narrow a gap the coupling may have inverted the bands, which this calculation doesn't check.", "Without the coupling, the valence edge at Γ has three levels within 378 meV. With it, the second pair of levels there lies 187 meV lower than the first, and the third 656 meV lower. The closest fit to one threefold level has a split-off energy of 455 meV. That doesn't count as a value, since levels so far apart may be unrelated, and fit by chance.", "Without the coupling, the conduction edge isn't a threefold level that lies clear of the other bands, so it gets no split-off energy."]}, "run_times": {"this_property": ["r²SCAN single point (25 atoms, 18 k-points): 41 s on 4 vCPUs (Intel Xeon).", "r²SCAN single point (25 atoms, 75 k-points): 31 s on 16 vCPUs (Intel Xeon).", "r²SCAN single point with band energies, 2 runs (25 atoms, 48 k-points): 38 s (bands at 30 k-points) and 71 s (bands at 154 k-points) on 16 vCPUs.", "r²SCAN+SOC single point with band energies (25 atoms, 32 k-points, with a search for the band edges over many further k-points): 52 s on 16 vCPUs (AMD EPYC).", "Together these used 54 vCPU-minutes."]}}